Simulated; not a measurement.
{"formula": "Gd2PoS2", "space_group": "P-3m1", "property": "refractive index and optical absorption", "method": {"name": "r²SCAN+rVV10 by independent particles, moved to HSE06's gap, without excitons, local fields, phonons or spin–orbit coupling", "program": "dft", "known_error": "We have no test on magnets, and in our tests on 54 other crystals with direct gaps over 1.2 eV, it missed the refractive index measured below the gap by 3% on average."}, "notes": ["In a magnet one shift for all transitions is crude, and those within an ion's own shell, which colour many such crystals, are missing. If p, d or f levels of Po form a band edge, spin–orbit coupling mixes them, which can brighten a weak or forbidden transition, though not one that parity forbids. r²SCAN+rVV10 misplaces the f levels of Gd, so the transitions from or to them are unreliable.", "The onsets share the error of HSE06's gap. We have no test against measurement on compounds of Po or At, and in our tests on 56 of Tl, Pb or Bi, HSE06 without spin–orbit coupling missed the measured gap by 0.5 eV on average, and was usually too wide.", "The remaining notes are on the crystal's structure and ground state.", "Nearly all the compounds of Po from which the hull is built are copies of like elements' compounds, so a missing competing phase is likelier than usual.", "Without spin–orbit coupling, the gap in r²SCAN+rVV10 of a compound of Pb, Bi or Po can be far wider than the real one, as it is in PbTe and Bi₂Te₃.", "With spin–orbit coupling a gap in r²SCAN+rVV10 is usually too narrow, so it needn't be nearer the real one than the gap without.", "r²SCAN+rVV10 can choose the wrong magnetic order, or give one to a crystal that really has none."], "caution": "Some of these results are doubtful; see the notes after them.", "values": {"refractive_index_at_long_wavelengths": 2.74, "electronic_permittivity": 7.53, "refractive_index_at_589_nm": 3.03, "refractive_index_at_589_nm_by_polarisation": {"across c": 3.04, "along c": 3.01}, "birefringence_at_long_wavelengths": 0.006, "birefringence_at_589_nm": 0.028, "abbe_number": null, "onset_of_direct_absorption_at_1_per_μm_eV": 2.62, "onset_above_band_gap_eV": 0.44, "onset_of_direct_absorption_at_10_per_μm_eV": 2.83, "direct_absorption_at_589_nm_per_μm": 0, "efficiency_of_an_ideal_solar_cell_0.5_μm_thick_by_direct_absorption_percent": 8.7}, "structure": {"cell": {"a": 4.543, "c": 7.745}, "sites": [["Gd", "2d", "1/3", "2/3", 0.2738], ["Po", "1a", 0, 0, 0], ["S", "2d", "1/3", "2/3", 0.6343]], "relaxed_in": "r²SCAN+rVV10", "starting_structure": "a guess, made by putting other elements into another crystal's structure, with its cell estimated from like compounds, by learned potentials and a fit to DFT's volumes"}, "ground_state": {"method": "r²SCAN+rVV10", "program": "dft", "energy_above_hull_meV_per_atom": 0, "magnetic_order": "antiferromagnetic"}, "notes_on_the_results": {"notes": ["Every transition is moved up by 0.56 eV, which makes the least direct gap 2.51 eV, as in HSE06. The band gap in HSE06 is 2.17 eV, and without phonons nothing is absorbed between the two.", "The transition across r²SCAN+rVV10's least direct gap is weak: its Kane energy 2|p|²/m is 0.06 eV, as a mean over polarisations (0.05 across c and 0.07 along c). That is summed over the 2 transitions within about 0.03 eV of the lowest. The first transition at that point whose mean Kane energy is 1 eV or more lies 0.21 eV higher.", "The polarisations' onsets lie close together: their spread, from where one reaches 1 per μm to where all do, is 0.05 eV.", "Up to 10 eV, the mean ε₂, smoothed by 0.1 eV, has peaks of 8.9 at 4.2 eV and 12 at 5.3 eV.", "The mean index rises by 0.3586 from 656 to 486 nm, for an Abbe number of 5.7, which doesn't count, since the crystal absorbs at or near those wavelengths.", "Sunlight (AM1.5G) offers 11.1 mA/cm² above the band gap of 2.17 eV, of which a film 500 nm thick on a mirror, with no reflection at its front, absorbs 5.1 by direct transitions. With only the radiative loss of a perfect absorber with that gap, a film's efficiency would be 8.7%. With so indirect a gap a real film also absorbs with a phonon's help, as silicon does, and could be far more efficient.", "Spin–orbit coupling, which is left out, narrows the band gap by an estimated 0.55 eV, and may move the onsets by as much. The absorption at 589 nm could then be much stronger. A solar cell's efficiency could be far from this one."]}, "run_times": {"this_property": ["HSE06 single point with band energies (10 atoms, 45 k-points, bands at 10 k-points, spin-polarised): 44 s on 16 vCPUs (AMD EPYC).", "r²SCAN+rVV10 single point with independent-particle optics, 2 runs (10 atoms, 160 k-points, spin-polarised): 51 s (1 k-point for the optics, 67 empty bands) and 15 min (98 empty bands, k·p interpolation between the k-points) on 16 vCPUs (Intel Xeon).", "Together these used 4.5 vCPU-hours."]}}